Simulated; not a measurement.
{"title": "the dangling bond of (*Si)₃Si• taking Br from Br₂, on Si(111), with one F on each top Si atom", "sort": "a dangling bond's halogenation", "process": "chemical etching, by neutral molecules or atoms in a vacuum, with no ions, light or solvent", "equation": "(*Si)₃Si• + Br₂(g) → (*Si)₃SiBr + Br(g)", "notation": "A star marks an atom that is bound to the rest of the solid, a dot a dangling bond, and (g) one molecule or atom in the gas.", "surface": "Si(111), with one F on each top Si atom. On the reacting Si atom, F was taken off, which leaves a dangling bond.", "molecules": ["Br₂, bromine"], "series": [{"series": "A dangling bond takes a halogen from a molecule (the surface: Si(111), with one F on each top Si atom; the site: 1; the atom's end groups: none; the atom's bonds to the solid: 3)", "what_changes": "the etchant", "here": "Br₂"}, {"series": "A dangling bond takes a halogen from a molecule (the etchant: Br₂; the atom's end groups: none; the atom's bonds to the solid: 3)", "what_changes": "the surface and its site", "here": "Si(111), with one F on each top Si atom; site 1; (*Si)₃Si"}], "method": {"slab": "The slab was cut from the bulk crystal, with 3 bilayers and an H-capped back. The lowest bilayer and its H are held. For this record DFT relaxed all but the 27 held atoms of the slab's 71 (Si₅₄H₉F₈), in a periodic cell of 11.53 by 11.53 Å at 120° (1.15 nm²) that is 27.5 Å high.", "dft": "Plane-wave PAW DFT, with a cutoff of 570 eV (around which the plane waves fade out), a 2×2 mesh of k-points shifted from Γ by 0.5 and 0.5 of a step, Gaussian smearing of 0.01 eV and a dipole correction. Each gas is one molecule in a box, at the same cutoff. Structures were converged on r²SCAN+rVV10's own forces, to 0.03 eV/Å unless a doubt says otherwise, by our optimiser, in which a learned potential only chooses the next point. Each energy is then a single point with a search for lower electronic states, magnetic ones included. The values in HSE06-D3(BJ), rev-vdW-DF2 and RPBE are such single points on r²SCAN+rVV10's structures, and not those methods' own minima or saddles. RPBE has no dispersion term, so can put a state that dispersion binds, as it does a large adsorbed molecule, far too high.", "search": "Paths were searched with the potential PET-MAD (PET-MAD-S 1.6, learned from r²SCAN without spin), with D3(BJ) added. From 1 choice of reacting atoms it relaxed 80 poses with the bonds half made, tried to climb from 16 of them to saddles, and drove the bonds from 10 other starts, and found 10 paths, repeats included. One of the lowest paths was then tried in DFT. A lower path, or another reaction altogether, may exist. Any barrier between the gas and the path's start wasn't searched for in DFT. Beside those counts, a second search from 40 new starts, with another learned potential, offered DFT no further path. The lowest product was also sought by a second search, from new starts.", "clusters": "A value “on a cluster” is the slab's in HSE06-D3(BJ), plus the named method's less HSE06-D3(BJ)'s on H9Br2Si4, which is cut from each structure around the reacting atoms, with H on its 9 cut bonds. A gas is its own cluster. Those runs are the DFT code's, all-electron and scalar-relativistic, with the functionals in x2c-TZVPPall with added diffuse functions, and with no counterpoise correction. CCSD(T) is on restricted Hartree–Fock orbitals, with a frozen core and frozen natural orbitals, in x2c-TZVPPall, and MP2 adds the step to x2c-QZVPPall with diffuse functions, without extrapolating. Whatever the cluster leaves out, such as most of a molecule's binding by dispersion, stays the hybrid's. As a test of the cut, the change from r²SCAN+rVV10 to HSE06-D3(BJ) in the reaction energy differs by 0.03 eV between cluster and slab, or 2% of that value.", "zero_point_terms": "They are harmonic, from the vibrations of 6 atoms at and around the reacting bonds, with all the others held.", "warnings": "The optimiser's points go through the program's interface for dynamics, which can warn of a trajectory's energy whenever the search jumps to an unrelated structure. A real change of electronic state at a given structure shows against its single point, and is then listed as a doubt."}, "known_errors": ["For five abstractions of H from silanes and germane by H or Br atoms in the gas, whose measured activation energies are 0.03 to 0.22 eV, r²SCAN+rVV10 and HSE06-D3(BJ) gave no barrier, and CCSD(T) on r²SCAN+rVV10's paths was 67% too low, so all missed our mark.", "In a random 44 steps with a whole barrier, a harder search from another seed moved that by a mean 0.04 eV (3%), and lowered no highest saddle by over 0.05 eV, but in two it found only a barrier 0.3 or 0.5 eV (5 or 48%) higher. Of eight with a partial or stray path, it lowered one by 1.05 eV (75% of those barriers' mean). Of 11 with no barrier, it gave a saddle in one. ", "Energies are electronic ones, extrapolated to no smearing, with no zero-point, thermal or entropy terms and no spin–orbit coupling. They hold for this slab and coverage, and the slab's size wasn't varied for this case."], "doubts": ["Semilocal DFT spreads an unpaired electron too widely, which usually lowers a radical's barriers, and can remove them.", "Spin–orbit coupling is left out. It would lower the freed halogen atom, so the reaction energy is too high, and more so for Br than for Cl.", "The full, ordered layer is an idealised ending."], "reacting_bonds": {"mechanism_searched": "The reacting Si atom takes Br from the molecule, whose rest leaves as a radical.", "site_and_mechanism": "directly", "bonds_to_form": ["Si46–Br72"], "bonds_to_break": ["Br72–Br73"]}, "outcome": "No barrier was found along this path. DFT followed it downhill to the reacted state. It starts 0.10 eV below the reactants apart, with the gas's nearest atom 4.3 Å from one of the surface's. The gas can also stay whole, as the adsorbed complex, and the barrier from that is unknown. The step's largest rise is from the path's end to the products apart.", "values": [{"quantity": "barrier from the path's start to its end", "definition": "No saddle was found, in r²SCAN+rVV10. The other methods didn't test that.", "eV": {"r²SCAN+rVV10": 0.0}}, {"quantity": "largest rise", "definition": "Each method's own largest rise from one state to a later one, between the reactants and the products, among the states that it calculated. In r²SCAN+rVV10 it's from the path's end to the products apart.", "eV": {"r²SCAN+rVV10": 0.25, "CCSD(T) on a cluster": 0.04, "HSE06-D3(BJ)": 0.22, "rev-vdW-DF2": 0.3, "RPBE": 0.03, "ωB97M-V on a cluster": 0.07}, "agreement": "The slab's 3 methods with dispersion span 0.08 eV, or 32% of r²SCAN+rVV10's value.", "zero_point_term_to_add_eV": {"r²SCAN+rVV10": -0.01}}, {"quantity": "adsorption energy", "definition": "The energy of the adsorbed complex less that of the reactants apart. It's negative where the gas binds, before it reacts. Only places near the reacting sites were searched.", "eV": {"r²SCAN+rVV10": -0.4, "CCSD(T) on a cluster": -0.42, "HSE06-D3(BJ)": -0.49, "rev-vdW-DF2": -0.39, "RPBE": 0.12, "ωB97M-V on a cluster": -0.44}, "agreement": "The slab's 3 methods with dispersion agree on the sign, and span 0.10 eV, or 25% of r²SCAN+rVV10's value. RPBE, without dispersion, has the opposite sign to r²SCAN+rVV10.", "zero_point_term_to_add_eV": {"r²SCAN+rVV10": 0.01}}, {"quantity": "reaction energy", "definition": "The energy of the products apart less that of the reactants apart. It's negative where the step releases energy. The surface after was relaxed from this path's end, and may not be in its lowest form.", "eV": {"r²SCAN+rVV10": -1.4, "CCSD(T) on a cluster": -1.57, "HSE06-D3(BJ)": -1.43, "rev-vdW-DF2": -1.22, "RPBE": -1.01, "ωB97M-V on a cluster": -1.63}, "agreement": "The slab's 3 methods with dispersion agree on the sign, and span 0.21 eV, or 15% of r²SCAN+rVV10's value. RPBE, without dispersion, has the same sign as r²SCAN+rVV10.", "zero_point_term_to_add_eV": {"r²SCAN+rVV10": 0.01}}, {"quantity": "reaction energy before anything leaves", "definition": "The energy of the path's end less that of the reactants apart.", "eV": {"r²SCAN+rVV10": -1.64, "CCSD(T) on a cluster": -1.61, "HSE06-D3(BJ)": -1.65, "rev-vdW-DF2": -1.52, "RPBE": -1.04, "ωB97M-V on a cluster": -1.7}, "agreement": "The slab's 3 methods with dispersion agree on the sign, and span 0.13 eV, or 8% of r²SCAN+rVV10's value. RPBE, without dispersion, has the same sign as r²SCAN+rVV10.", "zero_point_term_to_add_eV": {"r²SCAN+rVV10": 0.02}}, {"quantity": "desorption energy of what leaves", "definition": "The energy of the products apart less that of the path's end. It includes the surface's relaxation afterwards, and no barrier to it was searched for.", "eV": {"r²SCAN+rVV10": 0.25, "CCSD(T) on a cluster": 0.04, "HSE06-D3(BJ)": 0.22, "rev-vdW-DF2": 0.3, "RPBE": 0.03, "ωB97M-V on a cluster": 0.07}, "agreement": "The slab's 3 methods with dispersion agree on the sign, and span 0.08 eV, or 32% of r²SCAN+rVV10's value.", "zero_point_term_to_add_eV": {"r²SCAN+rVV10": -0.01}}], "notes": ["A separate search over sites and conformers found no product of this equation alone that lies more than 0.05 eV below this path's."], "states": {"about": "All of these are r²SCAN+rVV10's, unless a key names another method. An atom's number is its place in the cell, and a bonded neighbour is any atom within about 1.3 times the sum of the covalent radii, which at a saddle can be a mere contact. Energies count from the surface before the step, with any arriving gas far away. Bader's charges are left out where their basins were doubtful, and on a slab with covalent bonds between like atoms, where their signs can mislead. Löwdin's are on another scale, and are too positive by the electrons that their orbitals miss, as their mean shows. Atoms' moments are Hirshfeld's. A slab's gap and edges are those of the whole thin slab at its k-points, surface states and underside included, so they aren't the material's own. Those points omit Γ, so they can overstate even the slab's gap, and serve only to compare states. Where a molecule has no bound empty level, its LUMO is a state of its box. The dipole is the whole cell's, and is positive where its positive end is on top.", "in_order": [{"state": "the surface before the step", "is": "a minimum", "bonded_neighbours_Å": {"Si46": "Si45 2.32, Si43 2.32, Si37 2.33"}, "loewdin_charges_e": {"Si46": 0.08, "mean of all atoms": 0.05}, "moments_muB": {"cell": 1.0, "Si46": 0.6}, "gap_eV": {"r²SCAN+rVV10": 1.18, "HSE06-D3(BJ)": 1.57}, "band_edges_from_the_vacuum_eV": {"r²SCAN+rVV10": {"highest_filled": -6.63, "lowest_empty": -5.45}, "HSE06-D3(BJ)": {"highest_filled": -6.97, "lowest_empty": -5.4}}, "dipole_e_Å": -1.08}, {"state": "the arriving gas", "is": "a molecule of Br₂", "lengths_Å": {"Br72–Br73": 2.29}, "bonded_neighbours_Å": {"Br72": "Br73 2.29", "Br73": "Br72 2.29"}, "loewdin_charges_e": {"Br72": 0.03, "Br73": 0.03, "mean of all atoms": 0.03}, "homo_lumo_gap_eV": {"r²SCAN+rVV10": 2.65, "HSE06-D3(BJ)": 3.71}}, {"state": "the adsorbed complex", "is": "a minimum off the path, the lowest that was found with the gas whole, which may lie at another site", "energy_eV": -0.4, "lengths_Å": {"Br72–Br73": 2.29, "Br72–Si46": 3.45, "Br73–Si46": 3.49}, "bonded_neighbours_Å": {"Si46": "Si37 2.32, Si43 2.32, Si45 2.32", "Br72": "Br73 2.29", "Br73": "Br72 2.29"}, "loewdin_charges_e": {"Si46": 0.07, "Br72": 0.08, "Br73": 0.07, "mean of all atoms": 0.05}, "moments_muB": {"cell": 1.0, "Si46": 0.54}, "gap_eV": {"r²SCAN+rVV10": 1.05, "HSE06-D3(BJ)": 1.39}, "dipole_e_Å": -0.9}, {"state": "the path's start", "is": "no minimum, but the point from which DFT's free relaxation began, as the potential's search placed it", "energy_eV": -0.1, "lengths_Å": {"Si46–Br72": 4.3, "Br72–Br73": 2.29}}, {"state": "the path's end", "is": "a minimum", "energy_eV": -1.64, "lengths_Å": {"Si46–Br72": 2.25, "Br72–Br73": 2.94}, "bonded_neighbours_Å": {"Si46": "Br72 2.25, Si43 2.34, Si45 2.34, Si37 2.34", "Br72": "Si46 2.25", "Br73": "none"}, "loewdin_charges_e": {"Si46": 0.3, "Br72": -0.01, "Br73": -0.14, "mean of all atoms": 0.05}, "moments_muB": {"cell": 1.0, "Br73": 0.78, "Br72": 0.16}, "gap_eV": {"r²SCAN+rVV10": 0.8, "HSE06-D3(BJ)": 1.49}, "dipole_e_Å": -1.34}, {"state": "the surface after the step", "is": "a minimum", "lengths_Å": {"Si46–Br72": 2.22}, "bonded_neighbours_Å": {"Si46": "Br72 2.22, Si37 2.34, Si45 2.34, Si43 2.34", "Br72": "Si46 2.22"}, "loewdin_charges_e": {"Si46": 0.32, "Br72": -0.12, "mean of all atoms": 0.05}, "gap_eV": {"r²SCAN+rVV10": 1.3, "HSE06-D3(BJ)": 1.73}, "band_edges_from_the_vacuum_eV": {"r²SCAN+rVV10": {"highest_filled": -6.62, "lowest_empty": -5.32}, "HSE06-D3(BJ)": {"highest_filled": -6.99, "lowest_empty": -5.26}}, "dipole_e_Å": -1.09}, {"state": "the leaving gas", "is": "an atom of Br", "bonded_neighbours_Å": {"Br73": "none"}, "loewdin_charges_e": {"Br73": 0.01, "mean of all atoms": 0.01}, "moments_muB": {"molecule": 1.0, "Br73": 1.0}}]}, "structures": {"about": "Positions in Å of the reacting groups and the atoms that hold them, with the vacuum along +z. The minima and saddles are r²SCAN+rVV10's. The slab is periodic in its plane, so two bonded atoms may be printed a cell apart.", "the path's start": "Si37 5.77 5.55 13.78; Si43 1.92 5.55 13.78; Si45 3.84 2.22 13.78; Si46 3.84 4.44 14.47; Br72 3.38 4.57 18.74; Br73 3.34 4.57 21.03", "the path's end": "Si37 5.77 5.55 13.78; Si43 1.91 5.55 13.75; Si45 3.85 2.21 13.78; Si46 3.83 4.44 14.50; Br72 3.64 4.55 16.74; Br73 5.64 3.41 18.57"}, "run_times": ["r²SCAN+rVV10 relaxation, with the learned potential PET-MAD choosing the steps, 7 runs (71 to 73 atoms): 41 to 522 s each on 16 vCPUs (AMD EPYC, AMD EPYC 9755, Intel Xeon).", "r²SCAN+rVV10 single point, with a search for lower electronic states, 9 runs (71 to 73 atoms): 81 to 270 s each on 16 vCPUs (AMD EPYC, Intel Xeon).", "search for the step's paths with the learned potential PET-MAD and D3(BJ) (73 atoms): 357 s on 16 vCPUs (AMD EPYC).", "starts for a second search with the learned potential PET-MAD and D3(BJ) (73 atoms): 157 s on 8 vCPUs (Intel Xeon).", "searches for saddles and their ends with a learned potential, and not DFT (73 atoms): 11 s on one shared H100.", "r²SCAN+rVV10 relaxation of a molecule in the DFT code, with the learned potential PET-MAD choosing the steps, 2 runs (1 to 2 atoms): 46 to 313 s each on 8 vCPUs (AMD EPYC 9755, Intel Xeon).", "r²SCAN+rVV10 single point of a molecule in the DFT code, with a search for lower electronic states, 2 runs (1 to 2 atoms): 60 to 397 s each on 8 vCPUs (AMD EPYC 9755, Intel Xeon).", "r²SCAN+rVV10 search for saddles and their ends in the DFT code, with the learned potential PET-MAD choosing the steps (73 atoms): 397 s on 16 vCPUs (AMD EPYC).", "search for the lowest product with the learned potential PET-MAD and D3(BJ) (73 atoms): 107 s on 16 vCPUs (AMD EPYC).", "first guesses at the step's saddles with the learned potential PET-MAD and D3(BJ) (73 atoms): 244 s on 16 vCPUs (AMD EPYC).", "relaxations with a learned potential, and not DFT (72 atoms): 11 s on one shared H100.", "checks of the proposed structures with the learned potential PET-MAD and D3(BJ) (73 atoms): 38 s on 8 vCPUs (AMD EPYC).", "rev-vdW-DF2 single point of a molecule in the DFT code, with a search for lower electronic states, 2 runs (1 to 2 atoms): 36 to 193 s each on 8 vCPUs (AMD EPYC 9755, Intel Xeon).", "RPBE single point of a molecule in the DFT code, with a search for lower electronic states, 2 runs (1 to 2 atoms): 22 to 119 s each on 8 vCPUs (Intel Xeon).", "HSE06-D3(BJ) single point of a molecule in the DFT code, with a search for lower electronic states, 2 runs (1 to 2 atoms): 42 to 175 s each on 8 vCPUs (Intel Xeon).", "rev-vdW-DF2 single point, with a search for lower electronic states (71 atoms): 54 s on 16 vCPUs (AMD EPYC).", "RPBE single point, with a search for lower electronic states (71 atoms): 51 s on 16 vCPUs (AMD EPYC).", "HSE06-D3(BJ) single point, with a search for lower electronic states (71 atoms): 17 s on one H200.", "rev-vdW-DF2 single points on 3 structures in the DFT code, with a search for lower electronic states (73 atoms): 195 s on 16 vCPUs (AMD EPYC).", "RPBE single points on 3 structures in the DFT code, with a search for lower electronic states (73 atoms): 458 s on 16 vCPUs (Intel Xeon).", "HSE06-D3(BJ) single points on 3 structures in the DFT code, with a search for lower electronic states (73 atoms): 3,674 s on 16 vCPUs (Intel Xeon).", "r²SCAN+rVV10 force constants by finite differences in the DFT code, 4 runs (71 to 73 atoms): 317 to 2,141 s each on 16 vCPUs (AMD EPYC, AMD EPYC 9755, Intel Xeon).", "r²SCAN+rVV10 force constants by finite differences in the DFT code, 2 runs (1 to 2 atoms): 93 to 215 s each on 8 vCPUs (AMD EPYC 9755, Intel Xeon).", "single points of a molecule or a capped cluster in HSE06-D3(BJ), ωB97M-V, r²SCAN+rVV10, in a triple-zeta basis, in the DFT code, 6 runs (1 to 15 atoms): 3 to 88 s each on 8 vCPUs (AMD EPYC, AMD EPYC 9755).", "CCSD(T) of a molecule or a capped cluster in a triple-zeta basis, with MP2 in a quadruple-zeta one, in the DFT code, 3 runs (1 to 13 atoms): 4 to 151 s each on 8 vCPUs (AMD EPYC, AMD EPYC 9755).", "CCSD(T) of a molecule or a capped cluster in a triple-zeta basis, with MP2 in a quadruple-zeta one, in the DFT code, 3 runs (14 to 15 atoms): 81 to 486 s each on 16 vCPUs (AMD EPYC, Intel Xeon, Intel Xeon Platinum 8375C)."]}